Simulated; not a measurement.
{"formula": "Mo2SeS3", "space_group": "P3m1", "property": "point defect", "of": {"defect": "Se vacancy"}, "method": {"name": "r²SCAN+rVV10 supercell at one k-point, searched from several starting structures in PBEsol, corrected for its size, and set against HSE06's band edges", "program": "VASP 6.6.1, with our DFT code for the band edges and the permittivity, and pydefect 0.10.1 for the correction", "known_error": "Seven anion vacancies' levels were 0.6 eV from measured ones on average; formation energies were 0.5 eV off for Schottky and Frenkel pairs, nearly all in halides, and a like calculation of neutral oxygen vacancies was 0.8 eV off."}, "notes": ["Charges from +2 to −2 were calculated, in a supercell of 54 atoms whose images lie 9.6 Å apart. There, at one mean-value k-point, away from Γ, VASP relaxed nine defect structures with PBEsol, and then, with r²SCAN+rVV10, the best at each charge that the defect held. A relaxation stops, often at its first step in the second functional, once it is predicted to gain under 4 meV more in the first or 8 meV in the second, and that gain is counted. One that runs out of steps may have up to 50 meV left. The size correction (after Kumagai and Oba) uses a static permittivity of 6.1 to 15.4 by axis."], "caution": "The crystal's structure or ground state is in some doubt; see the notes after the results.", "values": {"host_band_gap_eV": 1.17, "stable_charges": [0, -1], "transition_levels": [{"charges": "0/-1", "above_valence_band_eV": 1.04, "below_conduction_band_eV": 0.13}], "formation_energy_with_fermi_level_at_valence_band_top_eV": {"0": 1.48, "-1": 2.52, "-2": 4.02}, "formation_energy_with_fermi_level_in_mid_gap_eV": 1.48, "growth_for_these_energies": {"favours_the_defect": "most", "chemical_potentials_from_elements_at_0_K_eV": {"Se": -1.13}, "in_equilibrium_with": ["the phases into which the crystal would decompose, in its place", "elemental Mo", "solid MoS₂ from the Materials Project"]}, "opposite_growth": {"chemical_potentials_from_elements_at_0_K_eV": {"Se": 0.0}, "in_equilibrium_with": ["the phases into which the crystal would decompose, in its place", "elemental Se"], "adds_to_formation_energy_eV": 1.13}, "unpaired_electrons": {"0": 0, "-1": 1}}, "structure": {"cell": {"a": 3.205, "c": 12.595}, "sites": [["Mo", "1a", 0, 0, 0], ["Mo", "1b", "1/3", "2/3", 0.4899], ["Se", "1a", 0, 0, 0.6252], ["S", "1a", 0, 0, 0.3682], ["S", "1b", "1/3", "2/3", 0.1228], ["S", "1b", "1/3", "2/3", 0.8773]], "relaxed_in": "r²SCAN+rVV10", "starting_structure": "a calculated one from the Materials Project"}, "ground_state": {"method": "r²SCAN+rVV10", "program": "our DFT code", "energy_above_hull_meV_per_atom": 7, "magnetic_order": "none"}, "notes_on_the_results": {"notes": ["Aligned by the mean electrostatic potential, HSE06's valence-band top lies 0.26 eV below r²SCAN+rVV10's, and its conduction-band bottom 0.08 eV above r²SCAN+rVV10's, whose gap is 0.83 eV with the supercell's settings. Unless it is said below, a deep level stays put while those edges move, so its depth changes by that edge's shift.", "At a charge of 0, its 3 nearest Mo (at first 2.52 Å away) move about 0.05 Å inwards. At a charge of −1, with one unpaired electron and 55% of the atoms' spin on one Mo, its 3 nearest Mo (at first 2.52 Å away) move by under 0.05 Å on average.", "These energies put the crystal 7 meV per atom above its competing phases of other formulas, which is within the functional's error, so it is taken as level with them, which narrows the chemical potentials' range or fixes them.", "The remaining notes are on the crystal's structure and ground state.", "An estimate puts this formula's other structure higher. It rests on a stored DFT result in our DFT code's r²SCAN, shifted by a fit to the scale of our DFT code's r²SCAN+rVV10. Only the shift depends on a structure that a learned potential relaxed.", "At its size, the gap in r²SCAN+rVV10 is typically 20 to 40% too narrow, by our tests, and can be under half the real one."]}, "run_times": {"this_property": ["Our DFT code, r²SCAN single point, 2 runs (6 atoms): 5 s (98 k-points) and 9 s (432 k-points) on 4 vCPUs (Intel Xeon).", "Our DFT code, r²SCAN single point with band energies, 3 runs (6 atoms, 225 k-points): from 6 s (bands at 4 k-points) to 17 s (bands at 179 k-points) on 4 vCPUs, summing to 31 s.", "Our DFT code, HSE06 single point with band energies (6 atoms, 225 k-points, bands at 2 k-points): 55 s on 16 vCPUs (AMD EPYC).", "Our DFT code, HSE06 single point (6 atoms, 225 k-points): 40 s on 16 vCPUs (AMD EPYC).", "Our DFT code, r²SCAN DFPT Γ-point phonons, permittivity and Born charges with their ground state (6 atoms, 225 k-points, 225-point k-mesh for the density and further k-points of its own for the field's response): 19 s on 16 vCPUs (AMD EPYC).", "pydefect, finite-size charge corrections, 9 runs: 2 to 3 s each on 4 vCPUs (AMD EPYC), summing to 24 s.", "Its runs, timed or not, include those on the perfect crystal, and any on an element, but not those behind its hull of competing phases."]}}